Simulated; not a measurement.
{"formula": "Mg2ZnS3", "space_group": "Cc", "property": "phonon spectrum", "method": {"name": "harmonic phonons by finite displacements in r²SCAN", "program": "The DFT code for the forces and phonopy 4.13 for the dynamical matrices, with our own scripts for the force constants, their interpolation and the sums", "known_error": "In our tests of r²SCAN on insulators without moments, the highest optical frequency at Γ, without any longitudinal shift, was typically 1.3% from the measured one (91 crystals) and the entropy at 298 K 1.2% (62), with nine in ten within about 6 and 4%, but one soft polar mode was 30% too low. Those tests had phonopy's usual interpolation, and not this one, which hasn't been tested against measurement. It's least sure for the softest sound waves, which it can make too stiff or too soft, and so for the displacements, above all in layers, chains or molecules."}, "notes": ["The force constants are from frozen waves at 6 distinct wavevectors, on a superlattice that is at least 13 Å across.", "The LO–TO splitting is from Born charges and ε∞ found by perturbation theory with r²SCAN.", "The optical frequencies at Γ are without the shift of the longitudinal modes.", "The sums over the modes are given whether or not the crystal survives to each temperature, and leave out anharmonicity and thermal expansion.", "An instability between the calculated wavevectors could be missed, as could a weak one to a uniform strain.", "The Debye temperature is that of a Debye spectrum with the same mean frequency, and can lie far from the usual one, which rests on the sound waves.", "Wavevectors q are in the reciprocal axes of the conventional cell. After ≡ comes the shortest equivalent one.", "The remaining notes are on the crystal's structure and ground state.", "The gap in r²SCAN is typically 20 to 30% too narrow, by our tests."], "values": {"has_imaginary_modes": false, "highest_frequency_cm-1": 418, "optical_frequencies_at_gamma_cm-1": [78, 79, 100, 106, 112, 122, 143, 147, 159, 160, 229, 231, 243, 244, 266, 282, 282, 284, 292, 296, 303, 328, 331, 333, 334, 340, 342, 345, 346, 349, 352, 353, 356], "highest_longitudinal_frequency_at_gamma_cm-1": 418, "frequencies_at_zone_boundary_cm-1": {"q = (1, 0, 0) ≡ (0, 1, 0)": [58, 67, 75, 78, 96, 97, 106, 110, 121, 127, 143, 150, 161, 172, 232, 233, 258, 272, 280, 286, 286, 292, 304, 305, 334, 334, 336, 337, 342, 343, 345, 345, 351, 353, 384, 396], "q = (0, 0, 1/2)": [60, 60, 61, 61, 98, 98, 118, 118, 144, 144, 154, 154, 172, 172, 238, 238, 252, 252, 278, 278, 289, 289, 300, 300, 328, 328, 334, 334, 342, 342, 348, 348, 355, 355, 393, 393], "q = (1/2, 1/2, 0)": [64, 80, 82, 96, 98, 99, 110, 123, 127, 137, 147, 155, 164, 184, 216, 230, 243, 252, 278, 282, 290, 293, 298, 302, 334, 335, 340, 342, 343, 343, 347, 352, 352, 357, 375, 402], "q = (1/2, 1/2, 1/2)": [76, 77, 80, 85, 94, 96, 108, 110, 117, 118, 130, 141, 175, 193, 207, 223, 253, 264, 280, 284, 292, 299, 302, 308, 335, 338, 340, 341, 342, 345, 345, 347, 359, 361, 375, 391], "q = (1, 0, 1/2) ≡ (0, 1, 1/2)": [84, 84, 93, 93, 105, 105, 109, 109, 128, 128, 142, 142, 187, 187, 214, 214, 236, 236, 284, 284, 293, 293, 300, 300, 335, 335, 341, 341, 344, 344, 351, 351, 365, 365, 384, 384]}, "dispersion_cm-1": {"(ζ, 0, 0)": {"ζ = 0": [0, 0, 0, 78, 79, 100, 106, 112, 122, 143, 148, 159, 160, 229, 234, 244, 244, 266, 282, 282, 285, 292, 299, 303, 331, 333, 333, 338, 341, 342, 346, 349, 352, 353, 356, 416], "ζ = 1/2*": [57, 61, 92, 95, 98, 102, 105, 116, 118, 142, 153, 161, 168, 195, 206, 231, 244, 254, 278, 284, 290, 291, 297, 299, 331, 333, 338, 339, 342, 346, 349, 353, 355, 364, 375, 398], "ζ = 1": [58, 67, 75, 78, 96, 97, 106, 110, 121, 127, 143, 150, 161, 172, 232, 233, 258, 272, 280, 286, 286, 292, 304, 305, 334, 334, 336, 337, 342, 343, 345, 345, 351, 353, 384, 396]}, "(0, ζ, 0)": {"ζ = 0": [0, 0, 0, 78, 79, 100, 106, 112, 122, 144, 147, 159, 160, 230, 231, 243, 244, 269, 282, 284, 284, 295, 296, 304, 328, 331, 334, 336, 340, 345, 346, 349, 349, 353, 356, 418], "ζ = 1/2*": [33, 55, 79, 83, 91, 96, 102, 112, 118, 132, 139, 143, 155, 208, 231, 236, 263, 269, 277, 285, 289, 294, 301, 301, 329, 336, 336, 341, 344, 344, 345, 346, 348, 352, 363, 410], "ζ = 1": [58, 67, 75, 78, 96, 97, 106, 110, 121, 127, 143, 150, 161, 172, 232, 233, 258, 272, 280, 286, 286, 292, 304, 305, 334, 334, 336, 337, 342, 343, 345, 345, 351, 353, 384, 396]}, "(0, 0, ζ)": {"ζ = 0": [0, 0, 0, 78, 79, 100, 107, 112, 122, 143, 147, 159, 160, 229, 232, 244, 244, 266, 282, 283, 292, 294, 299, 303, 328, 331, 333, 334, 341, 342, 346, 349, 352, 353, 356, 416], "ζ = 1/4*": [33, 34, 74, 75, 80, 102, 108, 115, 120, 148, 149, 154, 156, 216, 235, 246, 247, 253, 280, 281, 289, 293, 300, 300, 328, 329, 334, 335, 342, 342, 347, 350, 354, 354, 368, 409], "ζ = 1/2": [60, 60, 61, 61, 98, 98, 118, 118, 144, 144, 154, 154, 172, 172, 238, 238, 252, 252, 278, 278, 289, 289, 300, 300, 328, 328, 334, 334, 342, 342, 348, 348, 355, 355, 393, 393]}}, "density_of_states": {"bin_width_cm-1": 25, "percent_of_modes": [0, 1, 4, 10, 10, 7, 3, 2, 3, 5, 3, 14, 2, 21, 9, 3, 1]}, "mean_frequency_cm-1": 237, "mean_frequency_by_element_cm-1": {"Mg": 264, "Zn": 144, "S": 250}, "debye_temperature_of_the_mean_frequency_K": 455, "widest_gap_cm-1": 20, "branch_groups": [{"branches": 24, "range_cm-1": [0, 308], "kinetic_energy_percent": {"S": 53, "Zn": 25, "Mg": 23}}, {"branches": 12, "range_cm-1": [328, 418], "kinetic_energy_percent": {"Mg": 55, "S": 45}}], "zero_point_energy_meV_per_atom": 44.1, "vibrational_free_energy_meV_per_atom": {"50 K": 44, "100 K": 41, "200 K": 28, "298 K": 5, "600 K": -106, "1000 K": -312}, "vibrational_entropy_J_per_K_mol_atoms": {"50 K": 2.2, "100 K": 7.5, "200 K": 18.3, "298 K": 26.5, "600 K": 42.8, "1000 K": 55.3}, "isochoric_heat_capacity_J_per_K_mol_atoms": {"50 K": 4.7, "100 K": 11.3, "200 K": 19.2, "298 K": 22.0, "600 K": 24.2, "1000 K": 24.7}, "isochoric_specific_heat_at_298_K_J_per_g_K": 0.629, "mean_on_site_force_constant_N_per_m": {"Mg": 116, "Zn": 105, "S": 136}, "rms_displacement_along_one_axis_at_298_K_Å": {"Mg": 0.109, "Zn": 0.108, "S": 0.1}, "rms_displacement_along_one_axis_at_0_K_Å": {"Mg": 0.059, "Zn": 0.048, "S": 0.053}, "rms_displacement_by_axis_at_298_K_Å": {"Mg": {"a": 0.108, "b": 0.108, "c": 0.109}, "Zn": {"a": 0.108, "b": 0.108, "c": 0.108}, "S": {"a": 0.1, "b": 0.099, "c": 0.1}}}, "structure": {"cell": {"a": 6.821, "b": 11.833, "c": 6.811, "beta": 109.32}, "sites": [["Mg", "4a", 0, 0.0836, 0], ["Mg", "4a", 0.001, 0.2529, 0.5003], ["Zn", "4a", 0.0017, 0.4187, 0.0016], ["S", "4a", 0.3662, 0.4156, 0.1202], ["S", "4a", 0.3795, 0.2439, 0.6211], ["S", "4a", 0.3816, 0.0777, 0.1346]], "relaxed_in": "r²SCAN", "starting_structure": "a calculated one from the Alexandria database"}, "ground_state": {"method": "r²SCAN", "program": "dft", "energy_above_hull_meV_per_atom": 31, "magnetic_order": "none"}, "notes_on_the_results": {"notes": ["For the interpolation, each force constant, apart from the dipoles' part, which is summed by Ewald's method, is shared among its pair's periodic images, with weights that fall as the seventh power of their distance, and the shares are then adjusted to meet Born and Huang's conditions of rotational invariance and zero stress. That leaves the modes at the superlattice's own wavevectors as they were calculated.", "The zone's boundary is listed only where a wave doubles the cell. The softest mode there has 49% of its kinetic energy on Zn, 37% on S and 14% on Mg. Zn moves furthest.", "The dispersion's lines are in the reciprocal axes of the conventional cell, and run from Γ up to the wave that doubles the primitive cell. A point with * is interpolated, which is least sure for the lowest branches, and can make a real mode imaginary, or an imaginary one real. At ζ = 0 the longitudinal modes have their shift for that direction."]}, "run_times": {"this_property": ["r²SCAN single point, 163 runs: from 14 s (12 atoms, 40 k-points) to 34 s (24 atoms, 20 k-points) on 4 vCPUs (AMD EPYC), summing to 68 min.", "r²SCAN DFPT permittivity and Born charges with their ground state (12 atoms, 36 k-points, further k-points of its own for the field's response): 20 s on 16 vCPUs (AMD EPYC).", "phonopy, phonon spectrum and thermal properties from given force constants (12 atoms): 4 s on 4 vCPUs (AMD EPYC).", "phonopy, phonon spectrum and thermal properties from given force constants (12 atoms): 30 s on 1 vCPU (Intel Xeon).", "phonopy, phonon density of states from given force constants (12 atoms): 11 s on 1 vCPU (Intel Xeon).", "phonopy, phonon dispersion from given force constants (12 atoms): 1 s on 1 vCPU (Intel Xeon).", "Together these used 4.6 vCPU-hours."]}}